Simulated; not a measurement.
{"material": "Mo₂S₃ on CdZnTe₂(001)", "family": "metallic compounds on III–V and II–VI semiconductors", "design": {"semiconductor": "CdZnTe2", "face": "(001)", "contact": "Mo2S3"}, "name": "Mo₂S₃ on CdZnTe₂(001)", "semiconductor": "CdZnTe2", "semiconductor_face": "(001)", "contact": "Mo2S3", "contact_structure": "relaxed from COD 1527605", "contact_space_group": "P2_1/m", "spin": "none, so any magnetic order is left out", "terminating_element": null, "segregated_element": null, "method": "Periodic cells of alternating semiconductor and contact, each with two interfaces and its own orientation of the contact, which takes the strain. The learned potential PET-MAD chose each cell's endings and arrangement. Our DFT code then relaxed all but the semiconductor's middle in r²SCAN (PAW, 480 eV). A barrier joins r²SCAN's Fermi level to the bulk's HSE06 band edges through the electrostatic potential in that middle, with spin–orbit coupling in the valence edge. It and the interface energy are means of the cell's two interfaces. The interface energy is against the bulk semiconductor and the strained contact, whose strain energy is the learned potential's, at the chemical potentials given, which are in the middle of any range that is left free, and against the pure element for any added atoms. That with no reservoir has each cell at the potentials that favour it least, of those that the two crystals allow with the difference between the two mixed elements held as given. A relaxation has settled once its forces are under 0.12 eV/Å and the next step promises under 0.03 eV, or once they are under 0.35 eV/Å and two steps have gained under 0.03 eV.", "check_against_measurements": {"summary": "This method failed its comparison with measurements on such contacts. Against 47 published barriers of cleanly laid contacts on III–V crystals, nearly all pure metals and two on an antimony-covered face, it was 0.30 eV off (root mean square), and 0.19 eV too low on average. The difference between two contacts on one crystal was 0.22 eV off, which is worse than the 0.17 eV of predicting none, though the difference between two semiconductors under one metal did beat that. These compounds, the ordered alloys and interface energies are unchecked. So these values are this method's, and aren't known to be a real contact's.", "properties": {}}, "notes": ["every interface is clean and at 0 K; the search lets the outer 3 to 4 Å of each crystal mix, which for a reactive metal can take up most or all of the contact, as that may be only 11 Å thick", "the search is short and can miss the lowest arrangement, and the barriers have no image lowering or band bending", "the k-mesh is shifted to leave out the zone's centre, so states at a band's very edge aren't sampled; a negative barrier means that the Fermi level lies in the band, and its size is rough", "VASP supplied the band edges' small steps from the k-mesh to the true extrema, and the spin–orbit shift", "the two mixed elements' chemical potentials differ as the energies of formation of CdTe and ZnTe do, or as nearly as the contact allows", "CdZnTe₂ is an ordered crystal, which stands for the alloy with equal parts", "a parent compound's calculated gap is 0.2 to 0.4 eV too narrow, so this crystal's is probably narrower than the real alloy's", "the comparison with measurements above has no II–VI crystal; in a separate one, electron barriers on ZnS, ZnTe and CdTe were nearly 0.4 eV too low"], "caution": "Some of these results are doubtful; see the notes after them.", "electron_barrier_eV": 0.61, "hole_barrier_eV": 0.87, "hse06_band_gap_eV": 1.48, "interface_energy_J_per_m2": 0.32, "interface_energy_with_no_reservoir_J_per_m2": 0.69, "values_are": "means over the cells", "cells_without_a_result": 0, "barrier_standard_error_eV": 0.57, "barrier_standard_error_is": "from the difference between a cell's two interfaces", "chemical_potentials_against_the_elements_eV": {"Cd": -0.56, "Zn": -0.56, "Te": -0.56, "Mo": -1.02, "S": -0.68}, "cells": [{"contact_face": "(001)", "contact_strains_percent": [3.0, -1.6], "area_angstrom2": 39.9, "formula": "Cd10Mo12S20Te16Zn7", "electron_barrier_eV": 0.92, "hole_barrier_eV": 0.56, "interface_energy_J_per_m2": 0.19, "rough_electron_barriers_at_the_semiconductors_upper_and_lower_faces_from_the_field_in_its_middle_eV": [2.03, -0.2], "k_mesh": [4, 4, 1], "largest_force_eV_per_angstrom": 0.046, "relaxation_settled": true, "thickest_mixed_layer_angstrom": 0.0, "contact_atoms": 32, "contact_atoms_over_3.6_angstrom_from_the_semiconductors": 24, "structure_from_the_learned_potential": {"lattice_angstrom": [[4.468, 4.468, 0.0], [-4.468, 4.468, 0.0], [-2.155, 2.483, 41.005]], "species": ["S", "S", "Mo", "Mo", "Mo", "Mo", "S", "S", "S", "S", "Cd", "Cd", "Te", "Te", "Cd", "Cd", "Te", "Te", "Zn", "Zn", "Te", "Te", "Cd", "Cd", "Te", "Te", "Zn", "Zn", "Te", "Te", "Cd", "Cd", "Te", "Te", "Zn", "Zn", "Te", "Te", "Cd", "Cd", "Te", "Te", "Zn", "S", "S", "S", "S", "Mo", "Mo", "Mo", "Mo", "S", "S", "S", "S", "Mo", "Mo", "S", "S", "S", "S", "Mo", "Mo", "S", "S"], "cartesian_positions_angstrom": [[-0.742, 3.511, -19.499], [1.465, 1.293, -19.413], [1.118, 5.17, -18.131], [3.151, 3.176, -18.061], [-0.733, 1.514, -18.019], [-2.77, 3.522, -17.999], [-1.091, 5.391, -16.959], [1.027, 3.105, -16.833], [0.004, 8.756, -16.486], [2.117, 6.372, -16.332], [0.127, 4.577, -14.835], [4.473, 4.42, -13.969], [-2.004, 4.461, -12.8], [2.051, 4.475, -12.723], [-2.239, 6.663, -11.009], [-2.223, 2.272, -10.994], [-0.002, 6.716, -9.314], [0.006, 2.221, -9.302], [-0.001, -0.003, -7.811], [0.004, 4.471, -7.826], [2.234, 4.468, -6.376], [-2.234, 4.468, -6.376], [2.234, 2.234, -4.653], [2.234, 6.702, -4.653], [0.0, 6.702, -2.929], [0.0, 2.234, -2.929], [0.0, 0.0, -1.464], [0.0, 4.468, -1.464], [2.234, 4.468, 0.0], [-2.234, 4.468, 0.0], [2.234, 2.234, 1.724], [2.234, 6.702, 1.724], [0.0, 6.702, 3.447], [0.0, 2.234, 3.447], [0.0, 0.0, 4.912], [0.0, 4.468, 4.912], [2.234, 4.468, 6.376], [-2.234, 4.468, 6.376], [2.235, 2.233, 8.171], [2.265, 6.7, 8.126], [0.041, 6.599, 9.836], [-0.012, 2.352, 9.862], [-4.436, 4.47, 10.843], [1.352, 3.545, 12.708], [-0.98, 5.651, 12.868], [-2.044, 2.378, 13.204], [-4.341, 4.528, 13.245], [-0.25, 3.977, 14.4], [1.807, 1.948, 14.402], [0.35, 6.77, 14.412], [2.386, 4.78, 14.417], [-2.409, 4.262, 15.803], [-0.247, 1.917, 15.785], [0.824, 5.206, 16.098], [-1.352, 7.542, 15.978], [-0.584, 3.679, 17.554], [-2.998, 6.051, 17.586], [-2.203, 2.22, 18.422], [-4.395, 4.515, 18.599], [-0.925, 5.73, 18.747], [1.355, 3.539, 18.896], [-2.308, 4.168, 19.714], [-0.273, 2.111, 19.756], [0.582, 7.207, 21.237], [2.718, 4.957, 21.38]]}, "structure_relaxed_in_r2scan": {"lattice_angstrom": [[4.468, 4.468, 0.0], [-4.468, 4.468, 0.0], [-2.062, 2.564, 40.973]], "species": ["S", "S", "Mo", "Mo", "Mo", "Mo", "S", "S", "S", "S", "Cd", "Cd", "Te", "Te", "Cd", "Cd", "Te", "Te", "Zn", "Zn", "Te", "Te", "Cd", "Cd", "Te", "Te", "Zn", "Zn", "Te", "Te", "Cd", "Cd", "Te", "Te", "Zn", "Zn", "Te", "Te", "Cd", "Cd", "Te", "Te", "Zn", "S", "S", "S", "S", "Mo", "Mo", "Mo", "Mo", "S", "S", "S", "S", "Mo", "Mo", "S", "S", "S", "S", "Mo", "Mo", "S", "S"], "cartesian_positions_angstrom": [[-0.725, 3.511, -19.465], [1.452, 1.282, -19.409], [1.116, 5.148, -18.116], [3.151, 3.172, -18.042], [-0.742, 1.536, -18.018], [-2.736, 3.504, -18.015], [-1.106, 5.387, -16.922], [1.025, 3.095, -16.803], [0.034, 8.772, -16.517], [2.125, 6.372, -16.316], [0.101, 4.548, -14.831], [4.482, 4.471, -14.023], [-2.02, 4.467, -12.779], [2.074, 4.477, -12.733], [-2.24, 6.676, -10.996], [-2.232, 2.263, -10.986], [-0.003, 6.719, -9.303], [0.001, 2.222, -9.298], [-0.002, 0.0, -7.8], [0.002, 4.472, -7.816], [2.234, 4.468, -6.376], [-2.234, 4.468, -6.376], [2.234, 2.234, -4.653], [2.234, 6.702, -4.653], [0.0, 6.702, -2.929], [0.0, 2.234, -2.929], [0.0, 0.0, -1.464], [0.0, 4.468, -1.464], [2.234, 4.468, 0.0], [-2.234, 4.468, 0.0], [2.234, 2.234, 1.724], [2.234, 6.702, 1.724], [0.0, 6.702, 3.447], [0.0, 2.234, 3.447], [0.0, 0.0, 4.912], [0.0, 4.468, 4.912], [2.234, 4.468, 6.376], [-2.234, 4.468, 6.376], [2.208, 2.234, 8.156], [2.244, 6.699, 8.121], [0.006, 6.615, 9.826], [-0.03, 2.326, 9.851], [-4.462, 4.462, 10.896], [1.343, 3.541, 12.772], [-1.003, 5.644, 12.922], [-2.058, 2.372, 13.207], [-4.342, 4.535, 13.273], [-0.284, 3.932, 14.421], [1.755, 1.911, 14.462], [0.352, 6.763, 14.434], [2.376, 4.805, 14.439], [-2.426, 4.237, 15.83], [-0.274, 1.897, 15.81], [0.803, 5.19, 16.086], [-1.35, 7.56, 15.967], [-0.562, 3.705, 17.531], [-2.95, 6.093, 17.534], [-2.16, 2.24, 18.44], [-4.354, 4.543, 18.61], [-0.862, 5.783, 18.71], [1.38, 3.579, 18.862], [-2.25, 4.214, 19.7], [-0.226, 2.145, 19.748], [0.668, 7.281, 21.224], [2.799, 5.007, 21.361]]}}, {"contact_face": "(10-1)", "contact_strains_percent": [0.1, -1.6], "area_angstrom2": 59.9, "formula": "Cd15Mo23S36Te24Zn12", "electron_barrier_eV": 0.3, "hole_barrier_eV": 1.17, "interface_energy_J_per_m2": 0.45, "rough_electron_barriers_at_the_semiconductors_upper_and_lower_faces_from_the_field_in_its_middle_eV": [0.52, 0.09], "k_mesh": [4, 4, 1], "largest_force_eV_per_angstrom": 0.127, "relaxation_settled": true, "thickest_mixed_layer_angstrom": 0.0, "contact_atoms": 59, "contact_atoms_over_3.6_angstrom_from_the_semiconductors": 47, "structure_from_the_learned_potential": {"lattice_angstrom": [[4.468, 4.468, 0.0], [-8.936, 4.468, 0.0], [-3.212, 1.347, 43.906]], "species": ["S", "S", "Mo", "Mo", "Mo", "Mo", "Mo", "Mo", "Mo", "Mo", "S", "S", "S", "S", "S", "S", "Cd", "Cd", "Cd", "Te", "Te", "Te", "Zn", "Zn", "Zn", "Te", "Te", "Te", "Cd", "Cd", "Cd", "Te", "Te", "Te", "Zn", "Zn", "Zn", "Te", "Te", "Te", "Cd", "Cd", "Cd", "Te", "Te", "Te", "Zn", "Zn", "Zn", "Te", "Te", "Te", "Cd", "Cd", "Cd", "Te", "Te", "Te", "Zn", "Zn", "Zn", "Te", "Te", "Te", "Cd", "Cd", "Cd", "S", "S", "S", "S", "S", "S", "Mo", "Mo", "Mo", "Mo", "Mo", "S", "Mo", "Mo", "S", "S", "S", "S", "S", "S", "S", "S", "S", "S", "S", "Mo", "Mo", "Mo", "Mo", "Mo", "Mo", "Mo", "Mo", "S", "S", "S", "S", "S", "S", "S", "S", "S", "S"], "cartesian_positions_angstrom": [[-3.937, 5.96, -16.022], [-6.031, 3.667, -15.91], [-6.347, 5.984, -15.886], [-3.888, 8.374, -15.855], [-1.812, 1.451, -14.779], [0.549, 3.899, -14.745], [-2.329, 4.21, -14.688], [0.026, 6.661, -14.638], [-4.524, 6.366, -13.859], [-6.554, 4.35, -13.718], [2.106, 2.231, -13.639], [-4.5, 8.751, -13.582], [-1.034, 3.03, -13.162], [-2.093, 6.335, -13.21], [1.181, 5.384, -13.016], [-4.192, 4.111, -13.008], [-6.694, 5.751, -10.98], [-2.242, 7.428, -10.869], [-2.255, 2.26, -10.841], [-4.519, 6.711, -9.365], [0.077, 2.209, -9.333], [-0.046, 6.727, -9.245], [-4.445, 4.519, -7.822], [-0.025, -0.014, -7.839], [0.005, 4.448, -7.822], [-6.702, 4.468, -6.376], [2.234, 4.468, -6.376], [-2.234, 4.468, -6.376], [-2.234, 6.702, -4.653], [-6.702, 6.702, -4.653], [-2.234, 2.234, -4.653], [-4.468, 2.234, -2.929], [-4.468, 6.702, -2.929], [0.0, 2.234, -2.929], [-4.468, 4.468, -1.464], [0.0, 0.0, -1.464], [0.0, 4.468, -1.464], [-6.702, 4.468, 0.0], [2.234, 4.468, 0.0], [-2.234, 4.468, 0.0], [-2.234, 6.702, 1.724], [-6.702, 6.702, 1.724], [-2.234, 2.234, 1.724], [-4.468, 2.234, 3.447], [-4.468, 6.702, 3.447], [0.0, 2.234, 3.447], [-4.468, 4.468, 4.912], [0.0, 0.0, 4.912], [0.0, 4.468, 4.912], [-6.702, 4.468, 6.376], [2.234, 4.468, 6.376], [-2.234, 4.468, 6.376], [-2.246, 6.7, 8.097], [-6.668, 6.706, 8.099], [-2.231, 2.232, 8.089], [0.007, 2.251, 9.8], [-0.001, 6.683, 9.81], [-4.457, 6.684, 9.852], [-8.871, 4.509, 11.259], [-0.032, 4.466, 11.279], [-4.486, 4.409, 11.302], [2.268, 4.392, 12.665], [-6.694, 4.416, 12.818], [-2.27, 4.523, 12.78], [-5.958, 6.673, 14.335], [-2.208, 2.16, 14.259], [-3.141, 6.709, 14.461], [-0.247, 0.335, 16.438], [-1.151, 3.478, 16.418], [0.957, 5.945, 16.532], [2.007, 2.611, 16.642], [-2.111, 6.811, 16.991], [-4.466, 4.505, 17.028], [-4.516, 6.874, 17.152], [2.325, 4.719, 17.917], [-0.039, 2.172, 18.007], [-0.636, 5.03, 18.122], [-2.67, 3.039, 18.163], [-7.168, 5.04, 19.142], [-2.766, 7.149, 19.193], [-4.791, 5.136, 19.225], [-5.075, 7.464, 19.356], [-1.545, 1.657, 19.713], [0.772, 3.822, 19.55], [-2.404, 4.812, 19.906], [-4.747, 2.629, 19.77], [-4.888, 5.06, 21.953], [-2.743, 7.314, 21.877], [2.96, 3.904, 22.11], [0.795, 1.601, 21.976], [-2.405, 2.562, 22.538], [-0.072, 4.685, 22.548], [-2.383, 4.95, 22.604], [-4.808, 2.55, 22.532], [-4.626, 7.169, 23.54], [-6.994, 4.754, 23.523], [-0.678, 0.991, 23.71], [1.449, 3.025, 23.719], [-3.063, 3.038, 24.717], [-0.602, 5.41, 24.745], [-3.004, 5.436, 24.799], [-5.374, 3.247, 24.706], [-8.463, 4.156, 25.257], [-6.136, 6.283, 25.147], [-0.528, 2.908, 25.364], [1.777, 5.129, 25.368], [-3.018, 3.177, 27.484], [-0.708, 5.369, 27.46], [-3.968, 6.411, 27.653], [-6.142, 4.067, 27.53]]}, "structure_relaxed_in_r2scan": {"lattice_angstrom": [[4.468, 4.468, 0.0], [-8.936, 4.468, 0.0], [-3.225, 1.428, 43.934]], "species": ["S", "S", "Mo", "Mo", "Mo", "Mo", "Mo", "Mo", "Mo", "Mo", "S", "S", "S", "S", "S", "S", "Cd", "Cd", "Cd", "Te", "Te", "Te", "Zn", "Zn", "Zn", "Te", "Te", "Te", "Cd", "Cd", "Cd", "Te", "Te", "Te", "Zn", "Zn", "Zn", "Te", "Te", "Te", "Cd", "Cd", "Cd", "Te", "Te", "Te", "Zn", "Zn", "Zn", "Te", "Te", "Te", "Cd", "Cd", "Cd", "Te", "Te", "Te", "Zn", "Zn", "Zn", "Te", "Te", "Te", "Cd", "Cd", "Cd", "S", "S", "S", "S", "S", "S", "Mo", "Mo", "Mo", "Mo", "Mo", "S", "Mo", "Mo", "S", "S", "S", "S", "S", "S", "S", "S", "S", "S", "S", "Mo", "Mo", "Mo", "Mo", "Mo", "Mo", "Mo", "Mo", "S", "S", "S", "S", "S", "S", "S", "S", "S", "S"], "cartesian_positions_angstrom": [[-3.949, 5.939, -16.048], [-6.015, 3.648, -15.898], [-6.366, 5.947, -15.896], [-3.877, 8.342, -15.843], [-1.795, 1.363, -14.801], [0.613, 3.882, -14.796], [-2.328, 4.154, -14.656], [0.06, 6.656, -14.614], [-4.497, 6.339, -13.862], [-6.526, 4.34, -13.701], [2.14, 2.224, -13.613], [-4.474, 8.728, -13.556], [-0.969, 2.961, -13.215], [-2.075, 6.322, -13.174], [1.202, 5.354, -13.007], [-4.117, 4.102, -12.982], [-6.768, 5.728, -10.976], [-2.228, 7.431, -10.862], [-2.251, 2.304, -10.916], [-4.536, 6.717, -9.388], [0.048, 2.231, -9.313], [-0.021, 6.726, -9.25], [-4.447, 4.53, -7.84], [-0.028, -0.01, -7.849], [0.004, 4.462, -7.813], [-6.702, 4.468, -6.376], [2.234, 4.468, -6.376], [-2.234, 4.468, -6.376], [-2.234, 6.702, -4.653], [-6.702, 6.702, -4.653], [-2.234, 2.234, -4.653], [-4.468, 2.234, -2.929], [-4.468, 6.702, -2.929], [0.0, 2.234, -2.929], [-4.468, 4.468, -1.464], [0.0, 0.0, -1.464], [0.0, 4.468, -1.464], [-6.702, 4.468, 0.0], [2.234, 4.468, 0.0], [-2.234, 4.468, 0.0], [-2.234, 6.702, 1.724], [-6.702, 6.702, 1.724], [-2.234, 2.234, 1.724], [-4.468, 2.234, 3.447], [-4.468, 6.702, 3.447], [0.0, 2.234, 3.447], [-4.468, 4.468, 4.912], [0.0, 0.0, 4.912], [0.0, 4.468, 4.912], [-6.702, 4.468, 6.376], [2.234, 4.468, 6.376], [-2.234, 4.468, 6.376], [-2.241, 6.699, 8.107], [-6.662, 6.705, 8.109], [-2.223, 2.23, 8.097], [0.017, 2.22, 9.801], [0.01, 6.661, 9.806], [-4.449, 6.658, 9.848], [-8.861, 4.476, 11.272], [-0.021, 4.438, 11.275], [-4.455, 4.382, 11.309], [2.272, 4.339, 12.668], [-6.676, 4.37, 12.803], [-2.234, 4.472, 12.782], [-5.956, 6.608, 14.352], [-2.152, 2.095, 14.297], [-3.18, 6.662, 14.446], [-0.228, 0.366, 16.391], [-1.18, 3.482, 16.432], [0.938, 5.955, 16.522], [1.979, 2.611, 16.619], [-2.146, 6.82, 16.997], [-4.466, 4.553, 17.073], [-4.551, 6.892, 17.119], [2.355, 4.734, 17.917], [-0.067, 2.158, 18.005], [-0.618, 5.027, 18.133], [-2.694, 3.025, 18.168], [-7.174, 5.054, 19.147], [-2.803, 7.174, 19.211], [-4.815, 5.185, 19.29], [-5.098, 7.513, 19.325], [-1.574, 1.684, 19.715], [0.801, 3.798, 19.531], [-2.401, 4.833, 19.868], [-4.758, 2.633, 19.812], [-4.881, 5.088, 21.962], [-2.776, 7.315, 21.884], [2.907, 3.984, 22.156], [0.783, 1.619, 21.99], [-2.416, 2.604, 22.518], [-0.082, 4.705, 22.548], [-2.389, 4.994, 22.628], [-4.82, 2.567, 22.52], [-4.63, 7.232, 23.519], [-6.999, 4.764, 23.525], [-0.674, 1.077, 23.746], [1.404, 3.041, 23.761], [-3.072, 3.065, 24.71], [-0.586, 5.454, 24.746], [-2.994, 5.47, 24.85], [-5.389, 3.278, 24.704], [-8.461, 4.204, 25.256], [-6.111, 6.282, 25.143], [-0.528, 2.948, 25.386], [1.773, 5.183, 25.398], [-3.028, 3.216, 27.487], [-0.714, 5.41, 27.471], [-4.0, 6.513, 27.709], [-6.142, 4.096, 27.584]]}}], "notes_on_the_results": {"notes": ["at electron barriers under 0.16 eV the Fermi level is inside r²SCAN's own conduction band, whose electrons may hold the barrier up", "at hole barriers under −0.02 eV the Fermi level is inside r²SCAN's own valence band, whose holes may hold the barrier up", "the search could add or remove atoms at the chemical potentials given, as if from a reservoir, and the interface energy includes what that gained; had the two crystals been their only source, with pure elements left over or the alloy's proportions shifted, the same cells would give 0.69 J/m², or less if those elements reacted in turn", "along (001) this ordered alloy is a stack of pure planes, and the search tried only three of each face's four endings, so which parent compound's layer meets the contact, and a surplus of up to a plane, may come from that limit or from only a slight preference"]}, "run_times": ["structure search with the learned potential PET-MAD, 2 runs (65 to 110 atoms): 584 to 658 s each on 16 vCPUs (AMD EPYC).", "r²SCAN relaxation in our DFT code, 2 runs (65 to 110 atoms): 76 to 851 s each on 16 vCPUs (AMD EPYC, Intel Xeon).", "r²SCAN single point in our DFT code (65 atoms): 147 s on 16 vCPUs (AMD EPYC).", "r²SCAN single point in our DFT code (110 atoms): 245 s on 16 vCPUs (Intel Xeon)."]}